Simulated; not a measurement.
{"formula": "AgBi4F13", "space_group": "I-4", "property": "point defect", "of": {"defect": "Ag on Bi's site"}, "method": {"name": "r²SCAN supercell at one k-point, searched from several starting structures in PBEsol, corrected for its size, and set against HSE06's band edges", "program": "VASP 6.6.1, with our DFT code for the band edges and the permittivity, and pydefect 0.10.1 for the correction"}, "notes": ["Charges from 0 to −4 were calculated, in a supercell of 72 atoms whose images lie 10.9 Å apart. There, at one mean-value k-point, away from Γ, VASP relaxed 16 defect structures with PBEsol, and then, with r²SCAN, the best at each charge that the defect held. A relaxation stops, often at its first step in the second functional, once it is predicted to gain under 4 meV more in the first or 8 meV in the second, and that gain is counted. One that runs out of steps may have up to 50 meV left. The size correction (after Kumagai and Oba) uses a static permittivity of 20 to 36 by axis.", "The band edges are HSE06's, by our DFT code, 5.7 eV apart. Aligned by the mean electrostatic potential, HSE06's valence-band top lies 1.07 eV below r²SCAN's, and its conduction-band bottom 0.41 eV above r²SCAN's, whose gap is 4.19 eV with the supercell's settings. These values leave out spin–orbit coupling, which narrows the ground state's gap by 0.84 eV. Unless it is said below, a deep level stays put while those edges move, so its depth changes by that edge's shift.", "Only the nearest neighbours are listed, so longer bonds may be left out.", "The remaining notes are on the crystal's structure and ground state.", "r²SCAN puts Cu's and Ag's filled d levels too high, so such a compound's gap is typically 1 to 2 eV too narrow, and can close.", "With spin–orbit coupling a gap in r²SCAN is usually too narrow, so it needn't be nearer the real one than the gap without."], "caution": "Some of these results are doubtful; see the notes after them.", "values": {"stable_charges": null, "transition_levels": null, "formation_energy_with_fermi_level_at_valence_band_top_eV": null, "formation_energy_with_fermi_level_in_mid_gap_eV": null}, "structure": {"cell": {"a": 9.093, "c": 6.043}, "sites": [["Ag", "2a", 0, 0, 0], ["Bi", "8g", 0.0618, 0.2976, 0.5095], ["F", "2c", 0, 0.5, 0.25], ["F", "8g", 0.0665, 0.3588, 0.8935], ["F", "8g", 0.0834, 0.8588, 0.6871], ["F", "8g", 0.1204, 0.7704, 0.2765]], "relaxed_in": "r²SCAN", "starting_structure": "a guess, made by putting other elements into another crystal's structure, and relaxing or resizing it with learned potentials"}, "ground_state": {"method": "r²SCAN", "program": "our DFT code", "energy_above_hull_meV_per_atom": 0, "magnetic_order": "none"}, "notes_on_the_results": {"notes": ["The defect's levels aren't settled, since at a charge of 0 a run didn't finish or didn't settle.", "The study goes on without counting those runs of the defect, so none of the numbers below is settled. As the Fermi level rises through the gap, the defect's charge goes from 0 to −1, then −2. (0/−1) isn't settled: at a charge of 0, a state that holds its hole may be missing. (−1/−2) lies 1.94 eV above the valence-band top and 3.72 eV below the conduction-band bottom: its hole traps itself on a single Ag (one with 5 F neighbours). That comes from the closed shell's own orbital, counted from the band edge, which avoids the self-interaction that spreads such a carrier. This level moves with that edge, so HSE06's shift is no part of its depth. It isn't known whether the defect can turn positive.", "At a charge of −2, it has 9 F at 2.40 to 2.71 Å, where Bi had 9 F at 2.22 to 2.67 Å. At a charge of −1 the defect has the trapped hole. 82% of its orbital is on one Ag, with 6% on one F nearby. The Ag's 5 bonds to F, of 2.40 to 2.62 Å, change by between −0.35 and +0.05 Å.", "Formation energy, not settled: −2.65 eV with the Fermi level in mid-gap (0.99 eV or less at the valence-band top and −8.32 eV at the conduction-band bottom), under the conditions of growth that favour the defect most, with chemical potentials, counted from the elements at 0 K, of −1.05 eV for Ag and −6.05 eV for Bi, in equilibrium with solid BiF₃ from the Materials Project and solid AgF₂ from the Materials Project. Under the conditions that favour it least, it costs 2.07 eV more. Where the energy is below zero, the defect would form until it had moved the Fermi level.", "At a charge of −1 the defect can capture an electron from the conduction-band bottom, which frees 3.72 eV. Its luminescence isn't settled, since its levels aren't, so these numbers are only for information. The atoms then move, by 4.8 amu^½ Å in mass-weighted distance, and give 1.44 eV to phonons, so the emission peaks at 2.28 eV. Of that relaxation, 0.59 eV is the correction for the cell's size, mostly for the ions' polarisation beyond it. The motion and its forces are only those within the cell. By the forces that set off that motion, the phonons' mean energy is 42 meV, and so the Huang–Rhys factor is 35. That makes the band 0.58 eV wide at half its height in the cold, and 0.71 eV at 300 K. The two states' parabolas cross 0.91 eV up, which is the classical barrier to capture without light. Any error in HSE06's gap passes into these energies.", "At a charge of 0 at least one starting structure didn't settle, or rearranged the whole cell, and is left out. Where Ag has a partly filled d or f shell, its levels are less sure, since r²SCAN misplaces such a shell.", "These further numbers aren't settled. A state at a charge of 0 isn't counted, since this method can't put a further, loosely held hole on the same footing as the trapped first one. If it is counted, then by r²SCAN's own states, at 0, −1 and −2, without the trapped one, (0/−1) lies 0.46 eV above the valence-band top."], "on_the_method": {"known_error": "This sort of defect wasn't checked systematically, but donors' levels deeper than 0.1 eV were 0.4 eV from measured ones on average, and anion vacancies' 0.6 eV; formation energies were 0.5 eV off for Schottky and Frenkel pairs, nearly all in halides, and a like calculation of neutral oxygen vacancies was 0.8 eV off."}}, "run_times": {"this_property": ["Our DFT code, r²SCAN single point (18 atoms, 45 k-points): 11 s on 4 vCPUs (AMD EPYC).", "Our DFT code, HSE06 single point with band energies (18 atoms, 3×3×3 k-mesh, bands at 3 k-points): 54 s on 16 vCPUs (AMD EPYC).", "Our DFT code, r²SCAN single point with band energies (18 atoms, 5×5×5 k-mesh, bands at 4 k-points): 29 s on 4 vCPUs (Intel Xeon).", "Our DFT code, r²SCAN DFPT Γ-point phonons, permittivity and Born charges with their ground state (18 atoms, 45 k-points, further k-points of its own for the field's response): 49 s on 16 vCPUs (AMD EPYC).", "pydefect, finite-size charge corrections, 24 runs: 2 to 3 s each on 4 vCPUs, summing to 57 s.", "Its runs, timed or not, include those on the perfect crystal, and any on an element, but not those behind its hull of competing phases."]}}